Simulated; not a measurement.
{"formula": "Sc4GaSnN", "space_group": "Cmcm", "property": "optical response and colour of a metal", "method": {"name": "r²SCAN", "program": "dft", "known_error": "In our tests on 21 metals, its reflectance near 633 nm missed the measured one by 4 percentage points in the median, but by 19 to 28 in copper, TiN and AuAl₂, and in an earlier test by 38 in VN."}, "notes": ["The spectrum is that of independent particles, without local fields or spin–orbit coupling. The free electrons' damping isn't calculated, but taken as 0.1 eV. The transitions between bands are smeared by 0.1 eV, and their lifetimes, which would smooth peaks and dips, are left out.", "A reflectance is a flat surface's at normal incidence, and the colour is that of its mirror reflection in daylight. They and ε are means over polarisations. The film is free-standing and has that mean ε, and the sunlight is AM1.5G. The sphere is far smaller than the wavelength, and a value for a range is a mean over photon energy."], "caution": "Some of these results are doubtful; see the notes after them.", "structure": {"cell": {"a": 6.102, "b": 14.727, "c": 6.107}, "sites": [["Sc", "4c", 0, 0.0873, 0.25], ["Sc", "4c", 0, 0.405, 0.25], ["Sc", "8d", 0.25, 0.25, 0], ["Ga", "4c", 0, 0.8868, 0.25], ["Sn", "4c", 0, 0.6049, 0.25], ["N", "4c", 0, 0.2488, 0.25]], "relaxed_in": "r²SCAN", "starting_structure": "a calculated one from the Alexandria database"}, "values": {"unscreened_plasma_energy_of_free_electrons_eV": null, "polarisation_of_plasmon_and_onset": "none, as they are those of the mean ε", "lowest_plasmon_eV": null, "interband_onset_eV": null, "reflectance_percent": {"450 nm": 41, "550 nm": 43, "633 nm": 48, "650 nm": 49}, "permittivity_at_633_nm": {"ε1": 1.0, "ε2": 15}, "interband_ε2": {"0.5 eV": 13, "0.75 eV": 27, "1 eV": 27, "1.25 eV": 27, "1.5 eV": 29, "2 eV": 14, "3 eV": 13, "5 eV": 8.7}, "colour_CIELAB": {"L*": 72, "a*": 1, "b*": 2, "C*": 3}, "sunlight_absorbed_by_an_opaque_piece_percent": 50, "daylight_through_a_10_nm_film_percent": 32, "width_of_hyperbolic_range_eV": 0.0, "absorption_of_a_small_sphere_in_water_um2_per_um3": {"400 to 700 nm": 16, "700 to 1350 nm": 4.4}, "mean_interband_ε2_from_800_to_2500_nm": 26}, "ground_state": {"method": "r²SCAN", "program": "dft", "energy_above_hull_meV_per_atom": 42, "magnetic_order": "none"}, "notes_on_the_results": {"notes": ["In this method it is a semimetal, whose few free carriers depend on how the Fermi level is smeared. Their plasma energy comes out about 1.0 eV (0.9 along a, 1.3 along b and 0.8 along c), which is too rough to count as a value, and the plasmon gets none either.", "Up to 8 eV, the mean ε₂ of the transitions between bands has local peaks of 31 at 1.4 eV and 10 at 5.3 eV. It is already over 1 at 0.3 eV, the lowest energy that is looked at, so no onset is given.", "At 633 nm, by axis, ε is −0.32 + 15i along a, 3.5 + 14i along b and −0.21 + 15i along c. Depending on the polarisation, it reflects 49% along a, 45% along b and 49% along c, a contrast of 5 points by the unrounded values.", "The absorption of a small sphere of it in water has no strong, clear peak between 0.5 and 5 eV, but rises to 50 μm² per μm³ by 5 eV. The sphere's plasmon needs ε₁ near −3.5 and a small ε₂.", "From 3.51 eV to 5.04 eV, ε₁ is negative for one polarisation and positive for another, and that is the widest of several such stretches. But to count as hyperbolic it has to be larger in size than ε₂ in both, and no such range is 0.05 eV wide. Within that stretch it comes nearest at 4.68 eV, where ε is −1.6 + 8.0i along a, 5.5 + 8.7i along b and 0.20 + 7.6i along c.", "The remaining notes are on the crystal's structure and ground state.", "The ground state's bands, in r²SCAN, touch or overlap only slightly, and that functional can close a real gap."]}, "run_times": {"this_property": ["r²SCAN single point with independent-particle optics (14 atoms, 200 k-points, 100-point k-mesh for the optics, 196 bands, k·p interpolation between the k-points): 2.6 min on 4 vCPUs (Intel Xeon)."]}}